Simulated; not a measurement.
{"film": "amorphous In–Ga–Zn oxide (In:Ga:Zn = 1:3:2)", "defect": "an added O₂ molecule", "series": "O₂ molecules in amorphous In–Ga–Zn oxide (In:Ga:Zn = 1:3:2), from site to site", "method": "Plane-wave PAW DFT in our DFT code, at the one k-point (¼, ¼, ¼) and at the film's own fixed lattice. r²SCAN found the structures, with the middle of a smooth cutoff at 330 eV in the searches and then at 540 eV. HSE06, DD-PBE0 and HISS are single points at those structures, at 510 eV. DD-PBE0 has 1/ε∞ = 0.294 of exact exchange, by the film's calculated ε∞, and HISS is a double range-separated hybrid. An even number of electrons was relaxed without spin, and then tested for a lower magnetic state in r²SCAN, but not in the hybrids. \"HSE06, relaxed\" is no single point, but has each structure converged again in HSE06. At each charge DFT relaxed starting structures about the site. Where a first round of those gave a form of the wanted sort, with an even number of electrons, a learned potential proposed more. The lowest form of that sort was taken, which needn't be the lowest in the cell. Where hops were searched, it then settled, step by step, into any lower minimum that it reaches with its charge kept, either over less than 0.2 eV or, if that minimum is no hop away, by a way no higher than its lowest hop. The film wasn't annealed about it. The two added O stay bonded: as a molecule at 0, a superoxide at −1 and a peroxide at −2. Unlike other even forms, the molecule was relaxed with spin, as a triplet, and has to keep at least 1.4 of its spin of 2 on its own atoms. Two separate added O may lie lower, and so may the charge −4, as two oxide ions. The first starts lay within about 3.5 Å of the chosen O, and were followed wherever they relaxed to. No dispersion correction was added, which would lower a molecule's energy in the film. Its turning and rattling are treated as harmonic vibrations, which is crude in a wide void. A formation energy has the Fermi level at the same method's conduction edge, counts O from ½O₂ at rest, and has Kumagai and Oba's correction for a charge's images. A level (q/q′) is the Fermi level at which those charges' lowest forms tie. Unless they say otherwise, levels are counted from the same method's conduction edge in the perfect cell, with its atoms at rest, so a positive one is in the band. The valence edge is that cell's highest filled level, and a level under it means that the holes would rather be in the band. Two charges' forms may lie at different places, and what is calculated from both then includes the energy of that move. The edges are from a 2×2×2 mesh through Γ. Electrons that spread over more than a quarter of the atoms are the band's, and give no value. Atoms' charges and spins, lengths and harmonic wavenumbers are r²SCAN's, the last with all but the defect's own atoms held. A free energy adds the ideal gases, those atoms' modes and an O₂'s spin states, less the chosen O's three modes for each O of the film that those atoms include or replace, and no other change in the film's vibrations or edges. To see whether the glass itself had relaxed, each of r²SCAN's forms was undone and relaxed, which can miss a gain. A form one hop away wasn't, and may include one. It's the end of a hop that was recorded, and others may end lower. In, Ga and Zn count as bonded to O, F or N within 2.65, 2.35 and 2.5 Å, and to Cl within 0.35 more. Two anions are bonded within 2.1 Å, or 2.3 with Cl. A metal's count of O leaves out an added O₂. Its bond to O is broken or made if it passes that length by 0.15 Å on both sides. Coordinates are in Å from the middle of the defect's anions, or from the O that has most of a lone hole, as are a form's distances to the chosen site and to other forms. The film's change leaves out any atom that is added or taken out, with its bonds.", "film's_making": "The film is modelled by 8 cubic, periodic and stoichiometric cells of 168 atoms, with no surface and no hydrogen of their own. A learned potential cooled each from a melt, at 10 K/ps from 1,900 to 700 K, at no pressure. r²SCAN relaxed the cells to zero pressure, though a cube keeps a shear stress of about 1 GPa, and aged them: it put a vacancy (neutral, and +2) or a proton at each O, or a hydride beside each metal atom, relaxed, undid that and relaxed again, and kept any form that was over 0.04 eV lower with no O–O or metal–metal bond. A wider search can still find lower ones. A sputtered or ALD film isn't made so, and its structure may differ.", "known_errors": "At 30 sites of ten such defects in three compositions, r²SCAN's search was repeated with up to twice the starts and other random shakes. Of their 55 forms, 51 kept their energy within 0.05 eV. The other four differed by 0.3 to 0.5 eV (20 to 35% of r²SCAN's mean gap), two each way, so a search can miss a lower form. In cells four times as large, relaxed again in r²SCAN at the lower cutoff and with no new search, 55 formation energies moved by 0.13 eV, and 39 levels by 0.12 (root mean squares; both about 9% of that gap). Those of charged added O, of two holes and of two trapped electrons moved by up to 0.5. At the same structures, 16 r²SCAN levels differed in VASP by 0.04 eV, and 47 formation energies by 0.08 (root mean squares; 3 and 6% of that gap). From each method's conduction edge, 27 two-electron levels of added O, and of N, F or Cl in an O's place, lay on average 0.60 eV higher in r²SCAN than in the RPA with G₀W₀'s edge, and 0.42 higher in HSE06 (20 and 14% of G₀W₀'s gap). DD-PBE0's and HISS's differed from the RPA's by 2 and 4% of it (root mean squares).", "lab_check": "No energy or level of this defect in an amorphous film was compared with a measurement, so those and their trends with composition are unchecked. We found no sound measured energy of a peroxide of In, Ga or Zn. In crystals, the enthalpies of making Li₂O₂, SrO₂ and BaO₂ from their metals' oxides and O₂ were compared with measured ones, at 298 K and with r²SCAN's harmonic modes. HSE06's were too high by 0.29 eV for each added O (a root mean square; 49% of their size), which misses our bar of 0.2 eV, DD-PBE0's by 49%, HISS's by 41% and r²SCAN's by 27%. HSE06's changes between metals were off by 17% of the measured changes, within our bar of 50%. HSE06's gap of amorphous InGaZnO₄ is 21% under measured ones, and DD-PBE0's and HISS's are 8 to 9% over.", "cell": {"atoms": "In12 Ga36 Zn24 O96", "side_Å": 12.82, "film's_density_g/cm³": 5.48}, "site": "cell 1, site 150, an O that was chosen beside its cell's widest void", "cell's_gap_eV": {"r²SCAN": 1.62, "HSE06": 2.77, "DD-PBE0": 3.9, "HISS": 3.68, "HSE06, relaxed": 2.83}, "calculated_static_permittivity_in_the_correction": 11.3, "charges": [{"charge": "0", "starting_structures": "28, of which 4 shared their charge with a band, or had another spin on the molecule", "it_is": "a triplet O₂ molecule", "bonds": ["O–O at 1.213 Å"], "its_anions": [{"atom": "O", "its_metals_(and_how_many_O_each_has)": "none", "Bader_charge_e": -0.04, "spin": 0.93}, {"atom": "O", "its_metals_(and_how_many_O_each_has)": "none", "Bader_charge_e": -0.13, "spin": 0.83}], "from_the_chosen_site_Å": 2.53, "film's_change": {"furthest_move": "O by 0.21 Å"}, "its_own_atoms'_wavenumbers_cm⁻¹": [1500, 237, 212, 185, 142, 115], "formation_energy_eV": {"r²SCAN": 0.65, "HSE06": 1.14, "DD-PBE0": 1.11, "HISS": 1.06, "HSE06, relaxed": 1.12}, "to_add_for_a_free_energy_eV": {"against": "0.2 bar of O₂", "100 °C": 0.65, "250 °C": 0.89}}, {"charge": "−1", "starting_structures": "14", "it_is": "a superoxide ion", "bonds": ["O–O at 1.324 Å"], "its_anions": [{"atom": "O", "its_metals_(and_how_many_O_each_has)": "Ga at 2.16 Å (4 O), In at 2.51 Å (5 O)", "Bader_charge_e": -0.48, "spin": 0.35}, {"atom": "O", "its_metals_(and_how_many_O_each_has)": "Zn at 2.14 Å (3 O)", "Bader_charge_e": -0.36, "spin": 0.51}], "from_the_chosen_site_Å": 2.64, "film's_change": {"furthest_move": "Zn by 0.87 Å", "move_over_0.5_Å": "1 Zn", "bonds_broken": "1 In–O and 1 Zn–O"}, "its_own_atoms'_wavenumbers_cm⁻¹": [1155, 383, 306, 270, 206, 175], "highest_filled_Kohn–Sham_level,_where_it's_over_the_valence_edge_and_lies_at_the_defect,_from_the_conduction_edge_eV": {"r²SCAN": -0.84, "HSE06": -2.11, "DD-PBE0": -3.29, "HISS": -3.2, "HSE06, relaxed": -2.04}, "formation_energy_eV": {"r²SCAN": 0.3, "HSE06": 0.5, "DD-PBE0": -0.01, "HISS": -0.06, "HSE06, relaxed": 0.43}, "of_which_the_images'_correction_in_r²SCAN_eV": 0.1, "to_add_for_a_free_energy_eV": {"against": "0.2 bar of O₂", "100 °C": 0.71}}, {"charge": "−2", "starting_structures": "40", "it_is": "a peroxide ion", "bonds": ["O–O at 1.485 Å"], "its_anions": [{"atom": "O", "its_metals_(and_how_many_O_each_has)": "Ga at 1.99 Å (4 O), Zn at 2.01 Å (3 O), Zn at 2.32 Å (4 O)", "Bader_charge_e": -0.75}, {"atom": "O", "its_metals_(and_how_many_O_each_has)": "Zn at 2.06 Å (3 O), Ga at 2.07 Å (4 O)", "Bader_charge_e": -0.68}], "from_the_chosen_site_Å": 2.85, "film's_change": {"furthest_move": "Zn by 0.96 Å", "move_over_0.5_Å": "1 Zn and 1 O", "bonds_broken": "2 Zn–O", "bonds_made": "1 Zn–O"}, "atoms_within_3.5_Å_xyz": "O 0.74 0.02 0.09; O -0.74 -0.02 -0.09; Ga -0.92 1.42 1.39; Zn -0.95 -2.07 -0.03; Ga 1.27 -0.77 1.84; Zn 1.85 -1.14 -1.12; O -0.35 0.07 2.51; O 0.73 -2.46 0.82; O 0.43 2.61 0.60; O 0.73 -0.84 -2.64; Zn 2.29 1.73 0.29; O 2.83 0.61 -1.25; O -0.04 1.99 -2.45; O 2.72 0.39 1.73; O -2.37 2.32 0.70; O -3.48 -0.33 0.00", "its_own_atoms'_wavenumbers_cm⁻¹": [861, 475, 454, 390, 335, 278], "highest_filled_Kohn–Sham_level,_where_it's_over_the_valence_edge_and_lies_at_the_defect,_from_the_conduction_edge_eV": {"r²SCAN": -0.75, "HSE06": -1.92, "DD-PBE0": -3.06, "HISS": -2.89, "HSE06, relaxed": -1.91}, "formation_energy_eV": {"r²SCAN": 0.2, "HSE06": 0.15, "DD-PBE0": -0.84, "HISS": -0.86, "HSE06, relaxed": 0.05}, "of_which_the_images'_correction_in_r²SCAN_eV": 0.48, "to_add_for_a_free_energy_eV": {"against": "0.2 bar of O₂", "100 °C": 0.78}}], "between_the_charges'_forms_in_r²SCAN_Å": {"0 and −1": 0.4, "0 and −2": 0.8, "−1 and −2": 1.0}, "levels_from_the_conduction_edge_eV": {"(0/−2)": {"r²SCAN": -0.22, "HSE06": -0.49, "DD-PBE0": -0.98, "HISS": -0.96, "HSE06, relaxed": -0.53}, "(0/−1)": {"r²SCAN": -0.35, "HSE06": -0.64, "DD-PBE0": -1.12, "HISS": -1.12, "HSE06, relaxed": -0.69}, "(−1/−2)": {"r²SCAN": -0.09, "HSE06": -0.35, "DD-PBE0": -0.83, "HISS": -0.79, "HSE06, relaxed": -0.38}}, "correlation_energy_U,_the_second_electron's_level_less_the_first's_eV": {"r²SCAN": 0.25, "HSE06": 0.28, "DD-PBE0": 0.29, "HISS": 0.33, "HSE06, relaxed": 0.32}, "stablest_of_these_charges_at_the_conduction_edge,_before_any_hop": {"r²SCAN": "−2", "HSE06": "−2", "DD-PBE0": "−2", "HISS": "−2", "HSE06, relaxed": "−2"}, "those_methods_agree_on_it": true, "note_on_the_runs": "A run of rough relaxations has up to four, with the time of all and the steps of the longest.", "run_times": ["rough r²SCAN relaxations of a search, in our DFT code, 7 runs (170 atoms): 469 to 2,719 s each on 8 vCPUs (AMD EPYC, Intel Xeon).", "rough r²SCAN relaxations of a search, in our DFT code, 27 runs (168 to 170 atoms): 74 to 2,227 s each on 4 vCPUs (AMD EPYC, Intel Xeon).", "relaxations with a learned potential, and not DFT, 2 runs (170 atoms): 5 to 7 s each on one shared H100.", "r²SCAN relaxation and single point, in our DFT code (170 atoms): 1,101 s on 16 vCPUs (Intel Xeon).", "single points in HSE06, DD-PBE0, HISS, with the search for lower states, in our DFT code, 3 runs (170 atoms): 63 to 235 s each on one H100.", "HSE06 relaxation and single point, in our DFT code, 3 runs (170 atoms): 33 to 87 s each on one H100.", "r²SCAN force constants by finite differences, in our DFT code, 4 runs (168 to 170 atoms): 175 to 2,475 s each on 8 vCPUs (AMD EPYC, Intel Xeon).", "r²SCAN relaxation and single point, in our DFT code, 2 runs (170 atoms): 739 to 783 s each on 8 vCPUs (Intel Xeon).", "the molecule O₂ in each method, in our DFT code (2 atoms): 68 s on one H200.", "rough r²SCAN relaxations of a search, in our DFT code (168 atoms): 8 s on one H200.", "r²SCAN relaxation and single point, in our DFT code (168 atoms): 15 s on one H200.", "single points in HSE06, DD-PBE0, HISS, with the search for lower states, in our DFT code (168 atoms): 44 s on one H200.", "HSE06 relaxation and single point, in our DFT code (168 atoms): 25 s on one H200.", "single points in r²SCAN, HSE06, DD-PBE0, HISS, with the search for lower states, in our DFT code (168 atoms): 123 s on one H200.", "single points in HSE06, with the search for lower states, in our DFT code (168 atoms): 35 s on one H200."]}